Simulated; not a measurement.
{"formula": "VAs", "space_group": "P-6m2", "property": "optical response and colour of a metal", "method": {"name": "r²SCAN", "program": "dft", "known_error": "In our tests on 21 metals, its reflectance near 633 nm missed the measured one by 4 percentage points in the median, but by 19 to 28 in copper, TiN and AuAl₂, and in an earlier test by 38 in VN."}, "notes": ["The spectrum is that of independent particles, without local fields or spin–orbit coupling. The free electrons' damping isn't calculated, but taken as 0.1 eV. The transitions between bands are smeared by 0.1 eV, and their lifetimes, which would smooth peaks and dips, are left out.", "A reflectance is a flat surface's at normal incidence, and the colour is that of its mirror reflection in daylight. They and ε are means over polarisations. The film is free-standing and has that mean ε, and the sunlight is AM1.5G. The sphere is far smaller than the wavelength, and a value for a range is a mean over photon energy. The dip is the lowest clear local minimum from 390 to 750 nm, and its place is only rough.", "The lowest plasmon is taken as the first energy at which ε₁ rises through zero with an ε₂ under 2, or under 5 if that zero is sharp. The strongest peak of energy loss can lie far higher. Over 8 eV ε₁ often grazes zero, so the plasmon can be many eV wide, and another zero could have counted. Its energy hasn't been tested against measurement."], "values": {"unscreened_plasma_energy_of_free_electrons_eV": 1.91, "least_unscreened_plasma_energy_over_polarisations_eV": 1.64, "polarisation_of_plasmon_and_onset": "along c", "lowest_plasmon_eV": 21.11, "interband_onset_eV": null, "reflectance_percent": {"450 nm": 45, "550 nm": 55, "633 nm": 49, "650 nm": 49}, "permittivity_at_633_nm": {"ε1": 9.4, "ε2": 19}, "dip_in_reflectance": {"wavelength_nm": 410, "reflectance_percent": 30}, "interband_ε2": {"0.5 eV": 41, "0.75 eV": 47, "1 eV": 46, "1.25 eV": 32, "1.5 eV": 25, "2 eV": 20, "3 eV": 7.4, "5 eV": 15}, "colour_CIELAB": {"L*": 78, "a*": -9, "b*": 9, "C*": 12}, "sunlight_absorbed_by_an_opaque_piece_percent": 46, "daylight_through_a_10_nm_film_percent": 19, "width_of_hyperbolic_range_eV": 0.0, "absorption_of_a_small_sphere_in_water_um2_per_um3": {"400 to 700 nm": 15, "700 to 1350 nm": 4.6}, "mean_interband_ε2_from_800_to_2500_nm": 39}, "structure": {"cell": {"a": 3.249, "c": 3.278}, "sites": [["V", "1a", 0, 0, 0], ["As", "1d", "1/3", "2/3", 0.5]], "relaxed_in": "r²SCAN", "starting_structure": "a calculated one from the Open Quantum Materials Database"}, "ground_state": {"method": "r²SCAN", "program": "dft", "energy_above_hull_meV_per_atom": 147, "magnetic_order": "none"}, "notes_on_the_results": {"notes": ["The free electrons' plasma energy is 1.91 eV (1.6 across c and 2.3 along c). The plasmon is given for light polarised along c, where the crystal conducts best. That polarisation's ε₁ first rises through zero at 0.23 eV, but with an ε₂ of 62 that is too damped to count as a plasmon. The lowest zero that is sharp, or has little loss, is the plasmon at 21.11 eV.", "Up to 8 eV, the mean ε₂ of the transitions between bands has local peaks of 51 at 0.8 eV, 25 at 2.2 eV, 20 at 3.7 eV and 18 at 4.8 eV. For light polarised along c, the ε₂ of the transitions between bands is already over 1 at 0.3 eV, the lowest energy that is looked at, so no onset is given. A clear window, in which it stays under 1 just above the plasmon, is looked for only where the plasmon lies under 5 eV.", "Between 0.5 and 5 eV, a small sphere of it in water absorbs with its most prominent peak at 2.83 eV, where its cross-section for each volume is 28 μm² per μm³ and ε is 0.20 + 8.3i for the polarisation that absorbs most. By 5 eV that cross-section has risen further, to 36. The sphere's plasmon needs ε₁ near −3.5 and a small ε₂.", "From 3.76 eV to 5.13 eV, ε₁ is negative for one polarisation and positive for another, and that is the widest of several such stretches. But to count as hyperbolic it has to be larger in size than ε₂ in both, and no such range is 0.05 eV wide. Within that stretch it comes nearest at 4.78 eV, where ε is 7.9 + 20i across c and −5.2 + 14i along c.", "The remaining notes are on the crystal's structure and ground state.", "The crystal lies 147 meV per atom above another structure of this formula, one from the Materials Project in space group Cmcm."]}, "run_times": {"this_property": ["r²SCAN single point with independent-particle optics (2 atoms, 13×13×13 k-mesh, 30 bands, k·p interpolation between the k-points): 24 s on 4 vCPUs (Intel Xeon)."]}}